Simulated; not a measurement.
{"formula": "Y3GaS", "space_group": "Cmcm", "property": "relaxed structure and formation energy", "method": {"name": "r²SCAN+rVV10", "program": "dft", "known_error": "On compounds with a large volume per atom in our tests, it missed measured formation enthalpies by 0.06 eV per atom and volumes by 1.7% on average. Its competing phases and elements may have used any of our builds. Put on one zero, their energies agreed within 0.13 meV per atom in nine of ten, but about one magnetic run in fifty ended in another state."}, "notes": ["A learned potential took the relaxation's first steps, and DFT finished it. No distortion of lower symmetry was looked for, except any that an order of spins or orbitals brings, so the crystal may be unstable against one.", "The hull is built from a list of measured and predicted phases of these elements, in the same method. Most of those were relaxed by a learned potential and then loosely by DFT, which in a few left the potential's cell as it was.", "In our tests the cohesive energies of 22 transition metals missed by 0.4 eV per atom on average, and a compound carries its elements' errors in proportion.", "The states at the Fermi level are averaged over about 0.1 eV.", "A label such as Y1 counts that element's sites, in the structure's order.", "Our list of phases has no other structure of this formula, so none was compared."], "caution": "Some of these results are doubtful; see the notes after them.", "values": {"formation_energy_eV_per_atom": -1.259, "energy_above_hull_meV_per_atom": 9, "cohesive_energy_eV_per_atom": 5.09, "band_gap_eV": 0.0, "states_at_fermi_level_per_eV_per_atom": 0.57, "unenhanced_sommerfeld_coefficient_mJ_per_K2_per_mol_of_atoms": 1.33, "density_g_per_cm3": 4.93, "volume_Å3_per_atom": 24.83, "magnetic_order": "ferromagnetic", "kind_of_order_is_decided_in_this_method": true, "net_moment_μB_per_formula_unit": 0.56, "dimensions_of_bonding": 3, "is_polar": false, "nearest_neighbours_Å": {"Y–S": 2.66, "Y–Ga": 2.97}, "neighbours": {"Y1": "2 S at 2.66 Å (140° apart) and 2 Ga at 2.97 Å", "Y2": "2 S at 2.73 Å (91° apart), 3 Ga (2 at 3.05 and 1 at 3.41 Å) and 8 Y at 3.63 to 3.82 Å", "Ga": "8 Y (2 at 2.97, 4 at 3.05 and 2 at 3.41 Å)", "S": "6 Y (2 at 2.66 and 4 at 2.73 Å) [SY₆ octahedron]"}, "shortest_distances_of_other_pairs_Å": {"Ga–Ga": 3.9}, "lowest_mixture_of_other_formulas": [{"formula": "Y6GaS4", "space_group": "Cmcm", "share_of_atoms": 0.55, "formation_energy_eV_per_atom": -1.854, "structure_is_from": "Alexandria"}, {"formula": "Y3Ga2", "space_group": "I4/mcm", "share_of_atoms": 0.375, "formation_energy_eV_per_atom": -0.662, "structure_is_from": "the Materials Project"}, {"formula": "Y", "share_of_atoms": 0.075}], "energy_above_that_mixture_meV_per_atom": 9}, "structure": {"cell": {"a": 3.901, "b": 12.74, "c": 9.992}, "sites": [["Y", "4c", 0, 0.0711, 0.25], ["Y", "8f", 0, 0.3589, 0.0641], ["Ga", "4c", 0, 0.7467, 0.25], ["S", "4a", 0, 0, 0]], "relaxed_in": "r²SCAN+rVV10", "before_relaxation": {"source": "a guess, made by putting other elements into another crystal's structure, and relaxing or resizing it with learned potentials", "space_group": "Cmcm", "cell": {"a": 3.983, "b": 12.681, "c": 10.027}, "sites": [["Y", "4c", 0, 0.0728, 0.25], ["Y", "8f", 0, 0.3611, 0.0678], ["Ga", "4c", 0, 0.7488, 0.25], ["S", "4a", 0, 0, 0]]}}, "notes_on_the_results": {"notes": ["The formation energy is relative to hcp Y (ferromagnetic in r²SCAN+rVV10, unlike the real metal; the moments lower that metal by about 40 meV per Y atom), α-Ga and orthorhombic S₈.", "The relaxed crystal is itself among the listed phases, one built by analogy with a form of Zr₃GaS.", "DFT often gives a metal weak moments that the real one lacks, so this one's may not be real."]}, "run_times": {"relaxation_and_ground_state": ["The learned potential PET-MAD, first guess at the structure, which DFT may not use (10 atoms): 13 s on 4 vCPUs (AMD EPYC).", "r²SCAN+rVV10 single point, 2 runs (10 atoms): 6 s (144 k-points, light settings) and 11 s (48 k-points, spin-polarised) on 4 vCPUs (AMD EPYC).", "r²SCAN+rVV10 single point, 9 runs: from 9 s (10 atoms, 432 k-points) to 68 s (20 atoms, 72 k-points, spin-polarised, light settings) on 16 vCPUs (AMD EPYC), summing to 4.6 min.", "r²SCAN+rVV10 relaxation, 4 runs (10 atoms): from 14 s (160 k-points, 5 steps) to 79 s (432 k-points, spin-polarised, 5 steps) on 16 vCPUs (AMD EPYC), summing to 2.4 min.", "r²SCAN+rVV10 single point with band energies (10 atoms, 432 k-points, bands at 168 k-points, spin-polarised): 33 s on 16 vCPUs (AMD EPYC).", "Together these used 2.1 vCPU-hours."]}}